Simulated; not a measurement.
{"formula": "Rb2ScInBr6", "space_group": "R-3", "property": "spin–orbit splittings at the band edges", "method": {"name": "r²SCAN with spin–orbit coupling", "program": "dft", "known_error": "In our tests on 11 semiconductors with no atom heavier than tellurium, r²SCAN's split-off energies were typically 5% under the measured ones (in Carrier and Wei, arXiv:cond-mat/0403409), while its gaps are usually too narrow, and its spin splittings have had only one test against measurement (Sakano et al., arXiv:1205.3005)."}, "notes": ["The bands, and so the gap, were made self-consistent with spin–orbit coupling, with no atom moved.", "The crystal has an inversion, which with time reversal keeps every level twofold, so no band's spins are split.", "Coordinates of k are in the reciprocal axes of the conventional cell.", "The remaining notes are on the crystal's structure and ground state.", "The gap of a halide in r²SCAN+rVV10 is typically 25 to 35% too narrow, by our tests."], "structure": {"cell": {"a": 8.236, "c": 17.968}, "sites": [["Rb", "6c", 0, 0, 0.2485], ["Sc", "3a", 0, 0, 0], ["In", "3b", 0, 0, 0.5], ["Br", "18f", 0.0449, 0.4363, 0.7508]], "relaxed_in": "r²SCAN+rVV10", "starting_structure": "a calculated one from the Alexandria database"}, "values": {"r²SCAN_gap_without_the_coupling_eV": 2.43, "r²SCAN_gap_with_the_coupling_eV": 2.41, "valence_top_at": "zone-boundary point k = (0.5, 0, 0.5)", "conduction_bottom_at": "zone-boundary point k = (0, 0, 1.5)", "valence_spin_splitting_meV": 0, "valence_spin_splitting_coefficient_α_eV_Å": 0, "conduction_spin_splitting_meV": 0, "conduction_spin_splitting_coefficient_α_eV_Å": 0}, "ground_state": {"method": "r²SCAN+rVV10", "program": "dft", "energy_above_hull_meV_per_atom": 36, "magnetic_order": "none"}, "notes_on_the_results": {"notes": ["Without the coupling, the conduction edge at the zone-boundary point k = (0, 0, 1.5) has three levels within 176 meV. With it, the second pair of levels there lies 175 meV higher than the first, and the third 183 meV higher. The closest fit to one threefold level has a split-off energy of 13 meV. That doesn't count as a value, since unrelated levels can fit so small an energy by chance.", "Without the coupling, the valence edge isn't a threefold level that lies clear of the other bands, so it gets no split-off energy."]}, "run_times": {"this_property": ["r²SCAN single point, 2 runs (10 atoms): 7 s (3×3×3 k-mesh) and 19 s (5×5×5 k-mesh) on 4 vCPUs (Intel Xeon).", "r²SCAN single point with band energies, 2 runs (10 atoms, 3×3×3 k-mesh): 9 s (bands at 27 k-points) and 28 s (bands at 48 k-points) on 4 vCPUs (Intel Xeon).", "r²SCAN+SOC single point with band energies (10 atoms, 3×3×3 k-mesh, with a search for the band edges over many further k-points): 8 s on 16 vCPUs (Intel Xeon).", "Together these used 6.3 vCPU-minutes."]}}